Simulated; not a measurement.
{"formula": "Sr5Bi3Br", "space_group": "P6_3/mcm", "property": "relaxed structure and formation energy", "method": {"name": "r²SCAN+rVV10", "program": "dft"}, "notes": ["A learned potential took the relaxation's first steps, and DFT finished it. No distortion of lower symmetry was looked for, except any that an order of spins or orbitals brings, so the crystal may be unstable against one.", "The hull is built from a list of measured and predicted phases of these elements, in the same method. Most of those were relaxed by a learned potential and then loosely by DFT, which in a few left the potential's cell as it was.", "Without spin–orbit coupling, which lowers free atoms of Tl, Pb, Bi and Po, the cohesive energy is too high.", "A label such as Sr1 counts that element's sites, in the structure's order.", "Our list of phases has no other structure of this formula, so none was compared.", "Without spin–orbit coupling, the gap in r²SCAN+rVV10 of a compound of Pb, Bi or Po can be far wider than the real one, as it is in PbTe and Bi₂Te₃.", "With spin–orbit coupling a gap in r²SCAN+rVV10 is usually too narrow, so it needn't be nearer the real one than the gap without."], "caution": "Some of these results are doubtful; see the notes after them.", "values": {"formation_energy_eV_per_atom": -1.408, "energy_above_hull_meV_per_atom": 0, "cohesive_energy_eV_per_atom": 3.5, "band_gap_eV": 0.2, "gap_is_direct": true, "least_direct_gap_eV": 0.2, "density_g_per_cm3": 6.09, "volume_Å3_per_atom": 34.66, "magnetic_order": "none", "formation_energy_with_spin_orbit_eV_per_atom": -1.387, "band_gap_with_spin_orbit_eV": 0.0, "states_at_fermi_level_with_spin_orbit_per_eV_per_atom": null, "dimensions_of_bonding": 3, "is_polar": false, "nearest_neighbours_Å": {"Sr–Br": 3.17, "Sr–Bi": 3.36}, "neighbours": {"Sr1": "6 Bi at 3.56 Å and 8 Sr (2 at 3.79 and 6 at 4.12 Å)", "Sr2": "2 Br at 3.17 Å, 5 Bi (2 at 3.36, 1 at 3.40 and 2 at 3.99 Å) and 4 Sr at 4.12 Å", "Bi": "9 Sr (7 at 3.36 to 3.56 and 2 at 3.99 Å)", "Br": "6 Sr at 3.17 Å [BrSr₆ octahedron]"}, "lowest_mixture_of_other_formulas": [{"formula": "Sr8Bi5Br", "space_group": "I-4", "share_of_atoms": 0.778, "formation_energy_eV_per_atom": -1.286, "structure_is_from": "Alexandria"}, {"formula": "Sr2BiBr", "space_group": "I4_1/amd", "share_of_atoms": 0.222, "formation_energy_eV_per_atom": -1.629, "structure_is_from": "OQMD"}], "energy_above_that_mixture_meV_per_atom": -46}, "structure": {"cell": {"a": 9.755, "c": 7.57}, "sites": [["Sr", "4d", "1/3", "2/3", 0], ["Sr", "6g", 0.2604, 0, 0.25], ["Bi", "6g", 0.6091, 0, 0.25], ["Br", "2b", 0, 0, 0]], "relaxed_in": "r²SCAN+rVV10", "before_relaxation": {"source": "a guess, made by putting other elements into another crystal's structure, and relaxing or resizing it with learned potentials", "space_group": "P6_3/mcm", "cell": {"a": 9.831, "c": 7.597}, "sites": [["Sr", "4d", "1/3", "2/3", 0], ["Sr", "6g", 0.2614, 0, 0.25], ["Bi", "6g", 0.61, 0, 0.25], ["Br", "2b", 0, 0, 0]]}}, "notes_on_the_results": {"notes": ["The values with spin–orbit coupling rest on a further run, with no atom moved. All the others leave it out. In our tests on four compounds of Pb, formation energies lay 0.12 eV per atom below measured enthalpies on average without the coupling, and 0.03 below with it. Its states at the Fermi level have no value with spin–orbit coupling, since the mesh of k-points doesn't resolve so few.", "With a gap as narrow as this crystal's, r²SCAN+rVV10 can put the wrong valley lowest, as it does in Ge.", "The formation energy is relative to fcc Sr (ferromagnetic in r²SCAN+rVV10, unlike the real metal; the moments lower that metal by about 8 meV per Sr atom), rhombohedral Bi and solid Br₂.", "The relaxed crystal is itself among the listed phases, one built by analogy with a form of Sr₅As₃H.", "No moments survive from a start with parallel spins.", "The band gap is direct, at Γ.", "With spin–orbit coupling any gap is at most 0.01 eV."], "on_the_method": {"known_error": "On compounds with a large volume per atom in our tests, it missed measured formation enthalpies by 0.06 eV per atom and volumes by 1.7% on average. Its competing phases and elements may have used any of our builds. Put on one zero, their energies agreed within 0.13 meV per atom in nine of ten, but about one magnetic run in fifty ended in another state."}}, "run_times": {"relaxation_and_ground_state": ["The learned potential PET-MAD, first guess at the structure, which DFT may not use (18 atoms): 12 s on 4 vCPUs (AMD EPYC).", "r²SCAN+rVV10 single point, 5 runs (18 atoms): from 16 s (36 k-points, light settings) to 35 s (3×3×3 k-mesh, spin-polarised) on 4 vCPUs (Intel Xeon), summing to 2.3 min.", "r²SCAN+rVV10 relaxation (18 atoms, 36 k-points, 5 steps): 17 s on 16 vCPUs (Intel Xeon).", "r²SCAN+rVV10 single point with band energies (18 atoms, 4×4×4 k-mesh, bands at 40 k-points): 17 s on 16 vCPUs (Intel Xeon).", "r²SCAN+rVV10 single point with band energies (18 atoms, 4×4×4 k-mesh, bands at 3 k-points): 25 s on 4 vCPUs (Intel Xeon).", "r²SCAN+rVV10+SOC single point with band energies (18 atoms, 36 k-points, bands at 7 k-points): 19 s on 16 vCPUs (AMD EPYC).", "r²SCAN+rVV10+SOC single point with density of states (18 atoms, 36 k-points, 288-point k-mesh for the density of states): 5.0 min on 16 vCPUs (Intel Xeon).", "Together these used 1.8 vCPU-hours."]}}